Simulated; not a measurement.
{"formula": "BaMg6Ag2", "space_group": "P4/mmm", "property": "Bader charges", "method": {"name": "r²SCAN, with Bader's analysis of the density", "program": "our DFT code", "known_error": "In our tests on over 100 crystals, our DFT code's and VASP's mean charges of an element differed by 0.01 e in the median, and by about 0.3 e at most, in perchlorates, where our DFT code's match a calculation with all the electrons."}, "notes": ["Sites are numbered by element in the order of the structure's list, and are given only where an element's atoms differ by 0.05 e or more.", "A Bader charge is not an oxidation state: in a salt it's usually smaller, and in an alloy it also counts how the atoms share the space.", "Our own script averages the atoms' charges, and gives any maximum of the density on a bond between two like atoms of a non-metal or metalloid to those atoms.", "Electrons between the atoms, as in an electride, count as an atom's unless the density has a maximum there."], "values": {"mean_charges_e": {"Ba": 1.22, "Mg": 0.45, "Ag": -1.97}, "charges_of_unlike_sites_e": {"Mg1": -0.66, "Mg2": -0.06, "Mg3": 0.86}, "mean_basin_volumes_Å3": {"Ba": 29.2, "Mg": 18.7, "Ag": 41.3}}, "structure": {"cell": {"a": 4.616, "c": 10.511}, "sites": [["Ba", "1a", 0, 0, 0], ["Mg", "1b", 0, 0, 0.5], ["Mg", "1d", 0.5, 0.5, 0.5], ["Mg", "4i", 0, 0.5, 0.2947], ["Ag", "2h", 0.5, 0.5, 0.1379]], "relaxed_in": "r²SCAN", "starting_structure": "a calculated one from the Alexandria database"}, "ground_state": {"method": "r²SCAN", "program": "our DFT code", "energy_above_hull_meV_per_atom": 46, "magnetic_order": "none"}, "run_times": {"this_property": ["Our DFT code, r²SCAN single point with Bader charges (9 atoms, 384 k-points): 22 s on 4 vCPUs (AMD EPYC)."]}}